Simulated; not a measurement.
{"formula": "CaCo2In3", "space_group": "Cmcm", "property": "plasma frequency and Fermi velocity", "method": {"name": "r²SCAN", "program": "The DFT code and BoltzTraP2 26.3.1", "known_error": "In our tests on 28 metals, its plasma frequencies missed the measured ones by 13% in the median and were mostly too high, most of all in the magnets Fe and FeSn, at 1.7 and 2.6 times the measured."}, "notes": ["BoltzTraP2 interpolated the bands from 374 irreducible k-points. The sums over the Fermi surface are at 300 K, without spin–orbit coupling. The plasma frequency is Drude's, unscreened. All electrons are taken to have one mean free path λ, which isn't calculated. Correlations that make electrons heavier are left out.", "These are the figures of the magnetic order that is given, and can change much with that order.", "The remaining notes are on the crystal's structure and ground state.", "r²SCAN puts the magnetic metals Cr, Fe and Co too low in energy beside many of their compounds, so one that has been made can seem unstable, most of all where that element is among its competing phases.", "r²SCAN can give a metal moments that are too large, or that the real one lacks, and can choose the wrong order."], "caution": "The crystal's structure or ground state is in some doubt; see the notes after the results.", "values": {"plasma_frequency_eV": 3.45, "rms_fermi_velocity_1e5_m_per_s": 4.96, "resistivity_times_mean_free_path_1e-16_ohm_m2": 22.8, "lowest_plasma_frequency_eV": 3.27, "highest_plasma_frequency_eV": 3.73, "resistivity_times_mean_free_path_along_best_axis_1e-16_ohm_m2": 19.0, "resistivity_times_mean_free_path_along_worst_axis_1e-16_ohm_m2": 26.0, "spin_polarisation_of_current_percent": 56}, "structure": {"cell": {"a": 9.893, "b": 9.009, "c": 5.43}, "sites": [["Ca", "4c", 0, 0.1144, 0.25], ["Co", "8e", 0.2643, 0, 0], ["In", "4c", 0, 0.4691, 0.25], ["In", "8g", 0.1773, 0.7632, 0.25]], "relaxed_in": "r²SCAN", "starting_structure": "a guess, made by putting other elements into a known structure and scaling its cell"}, "ground_state": {"method": "r²SCAN", "program": "dft", "energy_above_hull_meV_per_atom": 210, "magnetic_order": "ferromagnetic"}, "notes_on_the_results": {"notes": ["The plasma frequency is 3.73 eV along b, 3.33 along a and 3.27 along c, with a root mean square of 3.45.", "The resistivity times λ is 19.0 × 10⁻¹⁶ Ω m² along b, 24.8 along c and 26.0 along a, with a harmonic mean of 22.8.", "The mean plasma frequency is 3.05 eV for the majority spin and 1.61 eV for the minority spin, which add in squares. In these sums the two spins have 0.19 and 0.19 states per eV and atom, with root-mean-square velocities of 6.21 and 3.27 × 10⁵ m/s. With one relaxation time, the current's spin polarisation is 56%, in favour of the majority spin.", "The remaining notes are on the crystal's structure and ground state.", "The crystal's relaxation moved far from the starting structure."]}, "run_times": {"this_property": ["r²SCAN single point with band energies, 5 runs (12 atoms, 360 k-points, spin-polarised): from 34 s (bands at 63 k-points) to 53 s (bands at 320 k-points) on 16 vCPUs (AMD EPYC), summing to 3.6 min.", "BoltzTraP2, band interpolation and Boltzmann transport, 3 runs (12 atoms): from 6 s (11 bands, 155 irreducible k-points) to 7 s (10 bands, 374 irreducible k-points) on 4 vCPUs (AMD EPYC), summing to 20 s.", "Together these used 60 vCPU-minutes."]}}